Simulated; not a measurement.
{"formula": "Cs2CaF4", "space_group": "I4/mmm", "property": "relaxed structure and formation energy", "method": {"name": "r²SCAN", "program": "dft", "known_error": "On oxides and halides in our tests, it missed measured formation enthalpies by 0.07 eV per atom and volumes by 1% on average. Its competing phases and elements may have used one too. Put on one zero, their energies agreed within 0.13 meV per atom in nine of ten, but about one magnetic run in fifty ended in another state."}, "notes": ["A learned potential took the relaxation's first steps, and DFT finished it. No distortion of lower symmetry was looked for, except any that an order of spins or orbitals brings, so the crystal may be unstable against one.", "The hull is built from a list of measured and predicted phases of these elements, in the same method. Most of those were relaxed by a learned potential and then loosely by DFT, which in a few left the potential's cell as it was.", "A label such as F1 counts that element's sites, in the structure's order.", "The formation energy is relative to bcc Cs, fcc Ca and F₂ molecules.", "Our list of phases has no other structure of this formula, so none was compared.", "The gap of a halide in r²SCAN is typically 25 to 35% too narrow, by our tests."], "structure": {"cell": {"a": 4.491, "c": 14.869}, "sites": [["Cs", "4e", 0, 0, 0.3508], ["Ca", "2a", 0, 0, 0], ["F", "4c", 0, 0.5, 0], ["F", "4e", 0, 0, 0.1513]], "relaxed_in": "r²SCAN", "before_relaxation": {"source": "a calculated one from the Materials Project", "space_group": "I4/mmm", "cell": {"a": 4.499, "c": 14.833}, "sites": [["Cs", "4e", 0, 0, 0.3507], ["Ca", "2a", 0, 0, 0], ["F", "4c", 0, 0.5, 0], ["F", "4e", 0, 0, 0.1521]]}}, "values": {"formation_energy_eV_per_atom": -3.493, "energy_above_hull_meV_per_atom": 0, "cohesive_energy_eV_per_atom": 4.49, "band_gap_eV": 7.04, "gap_is_direct": false, "least_direct_gap_eV": 7.16, "density_g_per_cm3": 4.23, "volume_Å3_per_atom": 21.42, "magnetic_order": "none", "dimensions_of_bonding": 3, "is_polar": false, "nearest_neighbours_Å": {"Ca–F": 2.25, "Cs–F": 2.97}, "neighbours": {"Cs": "9 F (1 at 2.97, 4 at 3.16 and 4 at 3.18 Å)", "Ca": "6 F at 2.25 Å [CaF₆ octahedron]", "F1": "2 Ca at 2.25 Å (180° apart) and 4 Cs at 3.16 Å", "F2": "1 Ca at 2.25 Å and 5 Cs (1 at 2.97 and 4 at 3.18 Å)"}, "shortest_distances_of_other_pairs_Å": {"Cs–Ca": 3.87}, "lowest_mixture_of_other_formulas": [{"formula": "Cs3Ca2F7", "space_group": "I4/mmm", "share_of_atoms": 0.857, "formation_energy_eV_per_atom": -3.596, "structure_is_from": "OQMD"}, {"formula": "CsF", "space_group": "Fm-3m", "share_of_atoms": 0.143, "formation_energy_eV_per_atom": -2.856, "structure_is_from": "the Materials Project"}], "energy_above_that_mixture_meV_per_atom": -2}, "notes_on_the_results": {"notes": ["Through its 6 F, Ca shares corners with 4 Ca (Ca–F–Ca 180°). That count leaves out Cs.", "The relaxed crystal is itself among the listed phases, one from the Materials Project, and the Materials Project or the COD lists a sample in its space group.", "No moments survive from a start with parallel spins.", "The band gap is indirect, from the zone-boundary point k = (0.5, 0.5, 0) to Γ. The least direct gap lies at Γ. Here k is in the reciprocal axes of the conventional cell."]}, "run_times": {"relaxation_and_ground_state": ["r²SCAN single point, 2 runs (7 atoms): 6 s (243 k-points) and 7 s (75 k-points, spin-polarised) on 4 vCPUs (AMD EPYC).", "r²SCAN relaxation (7 atoms, 75 k-points, 4 steps): 4 s on 4 vCPUs (AMD EPYC).", "r²SCAN single point with band energies, 2 runs (7 atoms, 75 k-points): 3 s (bands at 7 k-points) and 7 s (bands at 55 k-points) on 4 vCPUs (AMD EPYC).", "Together these used 1.8 vCPU-minutes."]}}